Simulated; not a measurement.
{"formula": "Sc3ZrCo", "space_group": "C2/m", "property": "magnetic ground state among collinear orders", "method": {"name": "r²SCAN", "program": "dft", "known_error": "On metals of V to Ni other than oxides and halides in our tests, it told rightly whether a magnet has a net moment or is an antiferromagnet in 82 of 96, made strong magnets' net moments 14% too large on average, and gave moments to 13 of 22 that have no magnetic order. Its competing phases and elements may have used any of our builds. Put on one zero, their energies agreed within 0.13 meV per atom in nine of ten, but about one magnetic run in fifty ended in another state."}, "notes": ["The moments are spins alone, and a site's is that within a sphere whose radius is about 0.4 of its atom's shortest bond.", "A label such as Sc1 counts that element's sites, in the structure's order.", "The polarisation is averaged over about 0.1 eV.", "Moments that are too large can reverse the polarisation's sign, as they do in iron.", "r²SCAN puts the magnetic metals Cr, Fe and Co too low in energy beside many of their compounds, so one that has been made can seem unstable, most of all where that element is among its competing phases.", "In our tests r²SCAN made most magnetic metals' net moments too large, a few by over half. A weak moment can be several times too large, and even a large one may not be real."], "caution": "Some of these results are doubtful; see the notes after them.", "structure": {"cell": {"a": 17.247, "b": 3.245, "c": 7.628, "beta": 103.31}, "sites": [["Sc", "4i", 0.0035, 0, 0.1974], ["Sc", "4i", 0.1788, 0, 0.8848], ["Sc", "4i", 0.1952, 0, 0.311], ["Zr", "4i", 0.4084, 0, 0.4517], ["Co", "4i", 0.3987, 0, 0.9414]], "relaxed_in": "r²SCAN", "starting_structure": "a calculated one from the Alexandria database"}, "values": {"magnetic_order": "ferrimagnetic", "kind_of_order_is_decided_in_this_method": true, "net_moment_μB_per_formula_unit": 0.12, "magnetisation_T": 0.014, "site_moments_μB": {"Sc1": -0.1, "Sc2": -0.22, "Sc3": -0.2, "Co": 1.33}, "spin_polarisation_at_fermi_level_percent": 5, "list_of_orders": [{"order": "parallel spins on Co", "energy_meV_per_magnetic_atom": 0}, {"order": "spins opposed in none of the Co–Co pairs at 3.24 Å, none at 3.40 Å, all at 5.64 Å and all at 7.63 Å", "energy_meV_per_magnetic_atom": 10.8}, {"order": "spins opposed in none of the Co–Co pairs at 3.24 Å, none at 3.40 Å, none at 5.64 Å and half at 7.63 Å", "energy_meV_per_magnetic_atom": 13.2}, {"order": "spins opposed in none of the Co–Co pairs at 3.24 Å, none at 3.40 Å, all at 5.64 Å and none at 7.63 Å", "energy_meV_per_magnetic_atom": 16.4}, {"order": "spins opposed in all of the Co–Co pairs at 3.24 Å, none at 3.40 Å, half at 5.64 Å and none at 7.63 Å", "energy_meV_per_magnetic_atom": 91}]}, "ground_state": {"method": "r²SCAN", "program": "dft", "energy_above_hull_meV_per_atom": 61}, "notes_on_the_results": {"notes": ["By their coarse meshes of k-points, the list's energies can be several meV off.", "The sites' moments are largely cancelled by an opposed spin that is spread over the other atoms and between them.", "This is the lowest state found from 14 collinear starts. The list's distances and energies, per Co, are from rougher runs with fewer k-points, on the structure relaxed from parallel spins. With the two compared states relaxed and with the full k-points, the best other state whose large spins aren't parallel lies 7.9 meV per Co higher. The list leaves out further states, from +25 up."]}}